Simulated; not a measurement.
{"material": "amorphous SiO₂/largely crystalline HfO₂ with an oxide layer of 50% Cs and 50% Gd", "family": "dipole layers between amorphous silica and largely crystalline hafnia", "design": {"dopant": "Gd", "codopant": "Cs", "share": 50}, "added_cations_1e14_per_cm2": {"Cs": 3.63, "Gd": 3.63}, "method": "Learned potentials made this structure. NEP89 quenched the two films, and PET-MAD relaxed them, and then, with every mass set to 25 u, melted the middle of the stack at 5000 K, held it at 3200 K for 4.5 ps, cooled it to 1400 K in 9 ps and then to 100 K, and relaxed it. r²SCAN in VASP at 420 eV (PAW, Γ point, dipole correction) then relaxed it for up to 12 steps, towards 0.12 eV/Å. Atoms tagged 0 stayed where the potentials put them, and those tagged 2 moved as one body. A threshold shift is the vacuum step of a blank, which is the same stack with a layer of HfO₂, less this stack's. The learned potential is poor for open 4f shells, so it melted Y in place of Gd, and only the DFT relaxation tells the two apart. There Gd is trivalent, with its 4f electrons held in the core, so their levels are left out of the gap. Our DFT code has no PAW file of Eu, Gd or Yb with 4f in the core, so VASP calculated these cells. The undoped ones are our DFT code's.", "check_against_measurements": "This method missed its check: for six elements, differences between mean shifts were 0.32 V off, where 0.25 was allowed and predicting no change gives 0.44. That supports a large change's direction, and not its size. The other quantities are unchecked. No measured shift was compared for Cs. Measured with Gd alone, in other stacks: about −0.35 V from a cap of unknown dose, though +0.11 V without the gate's silicon overlayer (Caraveo-Frescas et al., Applied Physics Letters, 2012).", "limits": "There is no silicon channel, gate metal or fixed charge, and the layer was put at the interface by hand. The potentials have no explicit long-range electrostatics. PET-MAD's energies favour large dipoles more than r²SCAN's do, so it probably exaggerates differences between layers. The slab's free faces can set its gap. The melt's height is fixed by an assumed volume for each oxide, which the added thickness mostly repeats.", "note": "This is one small glass. Its step scatters from glass to glass by 0.6 to 1.2 V, depending on the layer, so only the mean of many is a prediction. A state's shares are of its weight inside VASP's PAW spheres, and another division would give other shares.", "zero_of_the_shifts": "The blank only adds HfO₂ to HfO₂, which should shift nothing, yet its vacuum step lies 0.26 ± 0.05 V from that of the stack with no layer, for an unknown cause. So the zero of these shifts is unsure by about that much, and those from the blank were mostly more negative than the measured ones.", "threshold_shift_of_all_cells_V": {"mean": -1.103, "standard_error": 0.09, "cells": 126, "mean_from_the_stack_with_no_layer": -0.842}, "r2SCAN": {"vacuum_step_hafnia_less_silica_eV": 0.591, "slab_gap_eV": 3.33, "highest_filled_state_shares": {"Si": 0.0, "O": 0.88, "Hf": 0.1, "Cs": 0.02, "Gd": 0.0}, "lowest_empty_state_shares": {"Si": 0.41, "O": 0.53, "Hf": 0.0, "Cs": 0.01, "Gd": 0.05}, "threshold_shift_V": -1.832, "largest_force_left_eV_per_angstrom": 0.578, "dopants": {"Cs": {"effective_coordination_number": 5.78, "oxygen_bond_angstrom": 3.098, "share_of_its_oxygens_on_Si": 0.48, "share_of_its_oxygens_on_Hf": 0.57}, "Gd": {"effective_coordination_number": 5.07, "oxygen_bond_angstrom": 2.274, "share_of_its_oxygens_on_Si": 0.63, "share_of_its_oxygens_on_Hf": 0.37}}, "Si_O_Si_bridges": 43, "oxygens_on_one_Si": 10, "O_O_bonds": 0}, "structure_from_the_learned_potentials": {"cell_angstrom": [10.5, 10.5, 30.0], "elements": "Si Si O O O O Si Si O Si Si Si O O Si O O O O O Si Si Si O Si Si O O Si Si O Si O O O O O Si Si O O O O O O O O O O O Si O Si O O O Si O O O Si O O O O O O O O Si Si O O O O O Hf Hf Hf O O O Hf O O O O O Hf O Hf O Hf O O O O Hf O O Hf O Hf Hf Hf O O Hf Hf O Hf O O O O O Hf O O O O O Hf Hf Hf O Hf O Hf O O O O O O Hf O O O O O Hf O Hf Cs O Gd Cs Cs Gd O O O O Gd Cs Gd O O O", "tags": "1110111010001000001010101001111100010000111001100100101001011110011001011121111112121222212121211222122211121122221211122121211222111122222211211111111111111111", "positions_angstrom": [[3.318, 9.519, 12.871], [8.18, 1.052, 9.271], [1.817, 5.727, 9.635], [2.651, 1.291, 7.272], [4.606, 0.072, 13.032], [6.685, 8.58, 12.911], [5.57, 9.37, 13.83], [8.625, 1.405, 6.162], [5.023, 4.584, 13.309], [2.862, 2.906, 7.202], [1.826, 6.92, 8.555], [10.411, 3.842, 6.113], [4.161, 8.407, 13.76], [6.499, 3.457, 7.436], [7.624, 4.631, 7.48], [4.256, 3.054, 6.281], [7.015, 5.874, 6.656], [8.949, 10.359, 5.74], [5.359, 9.274, 10.828], [7.37, 8.236, 5.614], [2.01, 1.737, 10.934], [3.783, 0.12, 7.309], [2.594, 4.333, 9.977], [3.461, 9.398, 6.278], [6.238, 8.095, 11.386], [7.291, 8.768, 8.82], [8.755, 1.414, 7.806], [1.071, 1.485, 12.258], [1.16, 0.839, 13.774], [7.561, 3.836, 10.262], [10.14, 0.746, 14.195], [4.583, 4.672, 14.887], [2.096, 7.242, 5.409], [6.136, 8.044, 7.93], [7.091, 1.838, 5.676], [5.019, 6.077, 15.496], [9.135, 4.276, 7.025], [0.604, 6.722, 5.896], [6.324, 7.329, 6.467], [3.176, 3.6, 8.661], [1.975, 9.906, 13.687], [1.626, 0.512, 9.906], [7.156, 2.295, 9.726], [7.843, 4.937, 9.044], [9.776, 2.42, 5.531], [7.482, 7.985, 10.267], [1.605, 8.37, 9.283], [1.421, 3.504, 6.696], [3.222, 7.095, 7.732], [8.798, 3.768, 11.246], [3.409, 7.758, 6.254], [8.639, 8.682, 7.861], [5.104, 5.086, 11.772], [4.869, 7.239, 5.745], [2.846, 9.21, 11.358], [10.0, 7.893, 5.631], [8.78, 8.806, 6.213], [3.591, 1.723, 11.125], [7.026, 10.352, 9.068], [6.165, 4.155, 11.013], [2.118, 3.07, 15.61], [3.681, 4.81, 11.058], [1.521, 3.259, 10.545], [5.224, 0.85, 7.085], [3.758, 9.966, 8.77], [2.174, 1.776, 14.622], [2.958, 4.332, 14.951], [0.204, 5.249, 5.276], [0.657, 6.54, 7.514], [2.497, 9.643, 9.812], [5.748, 2.313, 6.564], [9.118, 0.787, 10.506], [3.939, 5.93, 20.894], [7.802, 2.082, 16.782], [7.886, 2.497, 24.719], [5.464, 1.646, 18.608], [9.463, 5.971, 18.169], [5.296, 4.419, 20.658], [4.21, 8.065, 20.666], [0.589, 3.482, 15.802], [3.628, 3.62, 19.732], [2.636, 6.002, 24.712], [7.434, 7.596, 20.174], [10.328, 2.5, 24.662], [0.709, 4.839, 18.867], [7.888, 5.996, 24.714], [2.63, 9.501, 24.716], [10.282, 7.753, 22.705], [9.033, 7.749, 24.291], [8.782, 2.599, 20.676], [6.446, 9.497, 23.191], [6.05, 2.552, 21.081], [9.034, 0.746, 24.294], [6.556, 5.986, 21.098], [7.559, 4.244, 22.902], [0.106, 7.597, 18.375], [8.953, 8.929, 20.375], [3.78, 0.748, 24.292], [5.032, 0.747, 22.707], [7.561, 0.745, 22.906], [2.517, 5.525, 19.501], [5.033, 7.746, 22.705], [3.78, 7.75, 24.289], [3.782, 4.249, 24.293], [7.762, 2.272, 18.835], [2.443, 7.6, 19.668], [1.067, 5.906, 21.116], [1.196, 6.002, 23.186], [5.53, 0.622, 20.485], [3.716, 5.367, 17.844], [6.446, 5.996, 23.19], [7.56, 7.748, 22.903], [5.032, 4.247, 22.708], [10.284, 0.748, 22.706], [0.784, 9.636, 21.011], [10.329, 6.001, 24.659], [0.274, 7.767, 20.405], [8.933, 3.913, 18.344], [0.969, 2.626, 21.057], [2.31, 7.752, 22.897], [2.311, 0.751, 22.9], [9.667, 1.056, 18.783], [6.445, 2.494, 23.192], [9.158, 3.58, 16.127], [1.194, 9.502, 23.186], [7.46, 0.525, 19.863], [9.481, 0.465, 20.611], [10.324, 9.502, 24.661], [1.197, 2.5, 23.188], [2.635, 2.501, 24.717], [6.12, 4.3, 18.692], [5.449, 7.66, 19.19], [7.716, 7.076, 18.216], [3.898, 10.006, 20.285], [5.071, 9.497, 24.659], [9.033, 4.246, 24.289], [5.077, 2.497, 24.665], [5.079, 6.001, 24.665], [7.882, 9.497, 24.724], [2.311, 4.25, 22.902], [6.236, 9.211, 21.112], [10.226, 4.005, 20.576], [10.283, 4.246, 22.703], [4.433, 3.24, 17.921], [8.781, 9.577, 16.698], [8.354, 3.107, 14.373], [5.588, 0.925, 11.089], [9.871, 6.436, 11.35], [1.961, 7.051, 15.788], [9.053, 1.923, 12.469], [5.257, 3.439, 15.769], [9.083, 5.538, 16.233], [6.958, 1.373, 12.708], [9.131, 6.255, 20.252], [6.61, 1.84, 14.861], [1.967, 0.116, 18.364], [5.752, 6.248, 17.535], [2.799, 2.597, 16.986], [6.172, 10.075, 15.108], [5.566, 6.624, 11.572]]}, "structure_after_r2SCAN": {"cell_angstrom": [10.5, 10.5, 30.0], "elements": "Si Si O O O O Si Si O Si Si Si O O Si O O O O O Si Si Si O Si Si O O Si Si O Si O O O O O Si Si O O O O O O O O O O O Si O Si O O O Si O O O Si O O O O O O O O Si Si O O O O O Hf Hf Hf O O O Hf O O O O O Hf O Hf O Hf O O O O Hf O O Hf O Hf Hf Hf O O Hf Hf O Hf O O O O O Hf O O O O O Hf Hf Hf O Hf O Hf O O O O O O Hf O O O O O Hf O Hf Cs O Gd Cs Cs Gd O O O O Gd Cs Gd O O O", "tags": "1110111010001000001010101001111100010000111001100100101001011110011001011121111112121222212121211222122211121122221211122121211222111122222211211111111111111111", "positions_angstrom": [[3.321, 9.48, 12.832], [8.212, 1.028, 9.275], [1.78, 5.714, 9.614], [2.651, 1.291, 7.272], [4.619, 0.01, 12.993], [6.697, 8.522, 12.855], [5.569, 9.281, 13.786], [8.625, 1.405, 6.162], [5.064, 4.482, 13.2], [2.862, 2.906, 7.202], [1.826, 6.92, 8.555], [10.411, 3.842, 6.113], [4.159, 8.326, 13.655], [6.499, 3.457, 7.436], [7.624, 4.631, 7.48], [4.256, 3.054, 6.281], [7.015, 5.874, 6.656], [8.949, 10.359, 5.74], [5.339, 9.204, 10.775], [7.37, 8.236, 5.614], [1.984, 1.712, 10.903], [3.783, 0.12, 7.309], [2.555, 4.323, 9.972], [3.461, 9.398, 6.278], [6.236, 8.039, 11.339], [7.291, 8.768, 8.82], [8.755, 1.414, 7.806], [1.068, 1.412, 12.217], [1.192, 0.805, 13.746], [7.552, 3.836, 10.257], [10.182, 0.671, 14.187], [4.589, 4.686, 14.752], [2.096, 7.242, 5.409], [6.136, 8.044, 7.93], [7.091, 1.838, 5.676], [5.061, 6.122, 15.246], [9.135, 4.276, 7.025], [0.604, 6.722, 5.896], [6.324, 7.329, 6.467], [3.176, 3.6, 8.661], [2.003, 9.87, 13.686], [1.601, 0.512, 9.843], [7.223, 2.287, 9.708], [7.843, 4.937, 9.044], [9.776, 2.42, 5.531], [7.506, 7.971, 10.247], [1.59, 8.379, 9.24], [1.421, 3.504, 6.696], [3.222, 7.095, 7.732], [8.728, 3.816, 11.314], [3.409, 7.758, 6.254], [8.639, 8.682, 7.861], [5.092, 5.034, 11.694], [4.869, 7.239, 5.745], [2.804, 9.206, 11.326], [10.0, 7.893, 5.631], [8.78, 8.806, 6.213], [3.565, 1.697, 11.084], [7.026, 10.352, 9.068], [6.067, 4.075, 10.856], [2.106, 3.115, 15.463], [3.62, 4.835, 11.052], [1.488, 3.236, 10.525], [5.224, 0.85, 7.085], [3.758, 9.966, 8.77], [2.22, 1.788, 14.512], [2.962, 4.364, 14.792], [0.204, 5.249, 5.276], [0.657, 6.54, 7.514], [2.475, 9.646, 9.786], [5.748, 2.313, 6.564], [9.143, 0.727, 10.498], [4.037, 5.983, 20.676], [7.774, 2.145, 16.807], [8.073, 2.526, 24.394], [5.334, 1.601, 18.405], [9.577, 6.01, 17.954], [5.362, 4.501, 20.403], [4.342, 8.052, 20.383], [0.569, 3.517, 15.578], [3.696, 3.69, 19.546], [2.823, 6.031, 24.387], [7.587, 7.644, 19.92], [10.515, 2.529, 24.336], [0.839, 4.904, 18.541], [8.075, 6.025, 24.389], [2.817, 9.53, 24.391], [10.469, 7.782, 22.38], [9.22, 7.778, 23.966], [8.955, 2.586, 20.46], [6.633, 9.526, 22.866], [6.236, 2.606, 20.695], [9.221, 0.775, 23.968], [6.69, 5.999, 20.784], [7.746, 4.273, 22.577], [0.219, 7.618, 18.072], [9.115, 8.971, 20.03], [3.967, 0.778, 23.966], [5.219, 0.776, 22.382], [7.748, 0.774, 22.58], [2.622, 5.551, 19.266], [5.22, 7.776, 22.38], [3.967, 7.779, 23.963], [3.969, 4.278, 23.968], [7.666, 2.538, 18.849], [2.596, 7.608, 19.344], [1.205, 5.937, 20.803], [1.384, 6.031, 22.86], [5.656, 0.603, 20.199], [3.878, 5.368, 17.644], [6.633, 6.025, 22.865], [7.747, 7.778, 22.578], [5.219, 4.277, 22.383], [10.47, 0.778, 22.381], [0.979, 9.637, 20.724], [10.516, 6.03, 24.334], [0.418, 7.825, 20.118], [9.059, 3.935, 18.258], [1.171, 2.697, 20.752], [2.497, 7.782, 22.572], [2.498, 0.781, 22.575], [10.168, 1.001, 18.581], [6.632, 2.524, 22.866], [9.173, 3.512, 16.101], [1.381, 9.531, 22.861], [7.594, 0.636, 19.485], [9.661, 0.513, 20.298], [10.511, 9.531, 24.336], [1.384, 2.53, 22.863], [2.822, 2.53, 24.392], [6.222, 4.224, 18.478], [5.583, 7.624, 18.92], [7.874, 7.153, 17.985], [4.044, 9.985, 20.064], [5.258, 9.526, 24.334], [9.22, 4.275, 23.964], [5.264, 2.526, 24.34], [5.266, 6.03, 24.34], [8.068, 9.527, 24.399], [2.498, 4.28, 22.577], [6.427, 9.246, 20.784], [10.392, 4.003, 20.275], [10.47, 4.276, 22.378], [4.423, 3.246, 17.742], [8.879, 9.712, 16.708], [8.334, 2.981, 14.377], [5.598, 0.9, 11.057], [9.827, 6.505, 11.666], [2.188, 7.164, 15.823], [9.045, 1.886, 12.503], [5.257, 3.486, 15.676], [8.944, 5.441, 16.099], [6.947, 1.299, 12.702], [9.279, 6.311, 19.985], [6.582, 1.754, 14.927], [2.218, 0.003, 18.01], [5.965, 6.194, 17.258], [2.765, 2.673, 16.854], [6.138, 9.946, 15.094], [5.602, 6.554, 11.502]]}, "run_times": ["melt and quench of 2 cells with the learned potential PET-MAD, 64 runs (160 atoms): 2,176 to 5,678 s each on 4 vCPUs (AMD EPYC, Intel Xeon).", "r²SCAN relaxation in VASP, 126 runs (160 atoms): 1,190 to 7,216 s each on 16 vCPUs (AMD EPYC, Intel Xeon).", "HSE06 single point in VASP, 4 runs (160 atoms): 1,273 to 1,780 s each on 16 vCPUs (AMD EPYC, Intel Xeon)."]}